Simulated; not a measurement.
{"formula": "DyFe2Ge2", "space_group": "I4/mmm", "property": "plasma frequency and Fermi velocity", "method": {"name": "r²SCAN", "program": "Our DFT code and BoltzTraP2 26.3.1", "known_error": "In our tests on 28 metals, its plasma frequencies missed the measured ones by 13% in the median and were mostly too high, most of all in the magnets Fe and FeSn, at 1.7 and 2.6 times the measured."}, "notes": ["BoltzTraP2 interpolated the bands from 556 irreducible k-points. The sums over the Fermi surface are at 300 K, without spin–orbit coupling. The plasma frequency is Drude's, unscreened. All electrons are taken to have one mean free path λ, which isn't calculated. Correlations that make electrons heavier are left out.", "These are the figures of the magnetic order that is given, and can change much with that order.", "The remaining notes are on the crystal's structure and ground state.", "Dy is calculated as trivalent, with its 4f electrons held in the core, so their moment and levels are left out. Its PAW file is pslibrary's, regenerated with an added f projector that was set by agreement with VASP.", "r²SCAN can give a metal moments that are too large, or that the real one lacks, and can choose the wrong order."], "values": {"plasma_frequency_eV": 3.95, "rms_fermi_velocity_1e5_m_per_s": 5.73, "resistivity_times_mean_free_path_1e-16_ohm_m2": 20.0, "lowest_plasma_frequency_eV": 3.73, "highest_plasma_frequency_eV": 4.36, "resistivity_times_mean_free_path_along_best_axis_1e-16_ohm_m2": 19.0, "resistivity_times_mean_free_path_along_worst_axis_1e-16_ohm_m2": 20.4, "spin_polarisation_of_current_percent": 65}, "structure": {"cell": {"a": 3.91, "c": 10.864}, "sites": [["Dy", "2a", 0, 0, 0], ["Fe", "4d", 0, 0.5, 0.25], ["Ge", "4e", 0, 0, 0.386]], "relaxed_in": "r²SCAN", "starting_structure": "a measured one from the Crystallography Open Database"}, "ground_state": {"method": "r²SCAN", "program": "our DFT code", "energy_above_hull_meV_per_atom": 0, "magnetic_order_without_4f_moments": "ferromagnetic"}, "notes_on_the_results": {"notes": ["The plasma frequency is 3.73 eV in the ab plane and 4.36 along c, with a root mean square of 3.95.", "The resistivity times λ is 20.4 × 10⁻¹⁶ Ω m² in the ab plane and 19.0 along c, with a harmonic mean of 20.0.", "The mean plasma frequency is 3.59 eV for the majority spin and 1.66 eV for the minority spin, which add in squares. In these sums the two spins have 0.14 and 0.16 states per eV and atom, with root-mean-square velocities of 7.57 and 3.31 × 10⁵ m/s. With one relaxation time, the current's spin polarisation is 65%, in favour of the majority spin."]}, "run_times": {"this_property": ["Our DFT code, r²SCAN single point with band energies (5 atoms, 1,568 k-points, bands at 89 k-points, spin-polarised): 22 s on 4 vCPUs (AMD EPYC).", "Our DFT code, r²SCAN single point with band energies, 4 runs (5 atoms, 1,568 k-points, spin-polarised): from 9 s (bands at 244 k-points) to 16 s (bands at 556 k-points) on 16 vCPUs (AMD EPYC), summing to 46 s.", "BoltzTraP2, band interpolation and Boltzmann transport, 3 runs (5 atoms, 7 bands): from 10 s (89 irreducible k-points) to 14 s (556 irreducible k-points) on 4 vCPUs (Intel Xeon), summing to 35 s.", "Together these used 16 vCPU-minutes."]}}